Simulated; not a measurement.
{"formula": "NbW", "space_group": "Fd-3m", "property": "optical response and colour of a metal", "method": {"name": "r²SCAN", "program": "dft", "known_error": "In our tests on 21 metals, its reflectance near 633 nm missed the measured one by 4 percentage points in the median, but by 19 to 28 in copper, TiN and AuAl₂, and in an earlier test by 38 in VN."}, "notes": ["The spectrum is that of independent particles, without local fields or spin–orbit coupling. The free electrons' damping isn't calculated, but taken as 0.1 eV. The transitions between bands are smeared by 0.1 eV, and their lifetimes, which would smooth peaks and dips, are left out.", "A reflectance is a flat surface's at normal incidence, and the colour is that of its mirror reflection in daylight. They and ε are means over polarisations. The film is free-standing and has that mean ε, and the sunlight is AM1.5G. The sphere is far smaller than the wavelength, and a value for a range is a mean over photon energy.", "The lowest plasmon is taken as the first energy at which ε₁ rises through zero with an ε₂ under 2, or under 5 if that zero is sharp. The strongest peak of energy loss can lie far higher. Over 8 eV ε₁ often grazes zero, so the plasmon can be many eV wide, and another zero could have counted. Its energy hasn't been tested against measurement."], "values": {"unscreened_plasma_energy_of_free_electrons_eV": 7.97, "lowest_plasmon_eV": 10.72, "interband_onset_eV": null, "reflectance_percent": {"450 nm": 54, "550 nm": 56, "633 nm": 58, "650 nm": 59}, "permittivity_at_633_nm": {"ε1": -2.6, "ε2": 23}, "interband_ε2": {"0.5 eV": 53, "0.75 eV": 35, "1 eV": 20, "1.25 eV": 19, "1.5 eV": 23, "2 eV": 22, "3 eV": 21, "5 eV": 23}, "plasmonic_quality_−ε1/ε2_at_633_nm": 0.11, "colour_CIELAB": {"L*": 80, "a*": 1, "b*": 2, "C*": 2}, "sunlight_absorbed_by_an_opaque_piece_percent": 34, "daylight_through_a_10_nm_film_percent": 19, "absorption_of_a_small_sphere_in_water_um2_per_um3": {"400 to 700 nm": 12, "700 to 1350 nm": 4.5}, "mean_interband_ε2_from_800_to_2500_nm": 27}, "structure": {"origin_choice": 2, "cell": {"a": 6.446}, "sites": [["Nb", "8a", 0.125, 0.125, 0.125], ["W", "8b", 0.375, 0.375, 0.375]], "relaxed_in": "r²SCAN", "starting_structure": "a calculated one from the Open Quantum Materials Database"}, "ground_state": {"method": "r²SCAN", "program": "dft", "energy_above_hull_meV_per_atom": 0, "magnetic_order": "none"}, "notes_on_the_results": {"notes": ["The mean ε₁ first rises through zero at 2.32 eV, but with an ε₂ of 22 that is too damped to count as a plasmon. The lowest zero that is sharp, or has little loss, is the plasmon at 10.72 eV.", "Up to 8 eV, the mean ε₂ of the transitions between bands has local peaks of 24 at 1.6 eV and 27 at 5.3 eV. It is already over 1 at 0.3 eV, the lowest energy that is looked at, so no onset is given. A clear window, in which it stays under 1 just above the plasmon, is looked for only where the plasmon lies under 5 eV.", "Between 0.5 and 5 eV, a small sphere of it in water absorbs with its most prominent peak at 3.89 eV, where its cross-section for each volume is 28 μm² per μm³ and ε is 0.61 + 14i. The sphere's plasmon needs ε₁ near −3.5 and a small ε₂."]}, "run_times": {"this_property": ["r²SCAN single point with independent-particle optics (4 atoms, 1,024 k-points, 69 bands, k·p interpolation between the k-points): 24 s on 4 vCPUs (AMD EPYC)."]}}